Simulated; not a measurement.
{"formula": "As2Se3", "space_group": "C2/m", "property": "point defect", "of": {"defect": "Mg on As's site", "site": ["As", "4i", 0.2955, 0, 0.8623]}, "method": {"name": "HSE06 supercell at one k-point, with the atoms relaxed from where r²SCAN+rVV10 left them after a search in PBEsol, and corrected for its size, with r²SCAN+rVV10's changes of energy in a larger supercell of 100 atoms", "program": "VASP 6.6.1, with our DFT code for the band gap and the permittivities, and pydefect 0.10.1 for the correction", "known_error": "Only two deep acceptors' levels were checked, which were 0.06 and 0.13 eV deeper than measured; those tests had no larger supercell and no relaxation in the hybrid."}, "notes": ["This Mg has no valence electron left to give once the defect's charge is −1, so at +1 the further holes are on the host's atoms, some of which may have formed a new bond. Only the nearest neighbours are listed, so longer bonds may be left out. An element's sites are numbered in the order in which the structure lists them.", "The remaining notes are on the crystal's structure and ground state.", "The measured crystal that matches it was made under high pressure, and may be only metastable at normal pressure.", "A real form can lie above another if it is made at high pressure or temperature. DFT can also misrank two forms, as r²SCAN puts rutile above anatase, and hcp Co above bcc."], "caution": "Some of these results are doubtful; see the notes after them.", "values": {"host_band_gap_eV": 1.01, "stable_charges": [1, -1], "further_charges_may_be_stable": true, "transition_levels": [{"charges": "+1/-1", "above_valence_band_eV": 0.04, "below_conduction_band_eV": 0.97}]}, "structure": {"cell": {"a": 13.679, "b": 3.734, "c": 9.503, "beta": 94.74}, "sites": [["As", "4i", 0.1154, 0, 0.4328], ["As", "4i", 0.2955, 0, 0.8623], ["Se", "4i", 0.1309, 0, 0.9661], ["Se", "4i", 0.2728, 0, 0.3346], ["Se", "4i", 0.4665, 0, 0.7111]], "relaxed_in": "r²SCAN+rVV10", "starting_structure": "a measured one from the Crystallography Open Database"}, "ground_state": {"method": "r²SCAN+rVV10", "program": "our DFT code", "energy_above_hull_meV_per_atom": 14, "magnetic_order": "none"}, "notes_on_the_results": {"notes": ["Charges from +1 to −1 were calculated, in a supercell of 50 atoms whose images lie 9.5 Å apart. There, at one mean-value k-point, away from Γ, VASP relaxed 29 defect structures with PBEsol, and then, with r²SCAN+rVV10, the best at each charge that the defect held. A relaxation stops, often at its first step in the second functional, once it is predicted to gain under 4 meV more in the first or 8 meV in the second, and that gain is counted. One that runs out of steps may have up to 50 meV left. The size correction (after Kumagai and Oba) uses a static permittivity of 13 to 99 by axis. Each of two sites of As had its own search through the charges. The numbers here are for the site As2, on which the defect costs least in r²SCAN+rVV10, to within 0.05 eV, at a charge of −1.", "VASP then relaxed the perfect cell and three of the defect's structures in HSE06, on the same lattice but without dispersion forces. The perfect cell's atoms moved by up to 0.03 Å, which gained 0.11 eV, and the defect's structures were given the same moves beforehand. The valence-band top is the perfect cell's highest level, moved by r²SCAN's step from its k-point to the true top. The gap of 1.01 eV is HSE06's by our DFT code on r²SCAN's structure, less the 0.05 eV by which relaxing narrowed it at the cell's k-point.", "With r²SCAN+rVV10, VASP also relaxed the states that are stable or nearly so in a larger supercell, of 100 atoms whose images lie 13.7 Å apart, and corrected them likewise. That changed their energies by +0.19 eV at +1 and +0.14 eV at −1. HSE06 wasn't run in that cell, and its energies at those charges are given the same changes.", "As the Fermi level rises through the gap, the defect's charge goes from +1 to −1. (+1/−1) lies 0.04 eV above the valence-band top and 0.97 eV below the conduction-band bottom. It takes more than one electron at once, but there the charge 0 lies 0.03 eV higher by a hydrogen-like estimate, so near that a negative U isn't shown.", "Counting from the valence-band top, the study from r²SCAN+rVV10's energies, in HSE06's gap of 1.06 eV on r²SCAN's structure, has (0/−1) shallow, under 0.01 eV from the valence-band top by a hydrogen-like model.", "At a charge of −1, it has 6 Se at 2.66 to 2.72 Å, where As had 6 Se at 2.51 to 2.85 Å. At a charge of +1, it has 6 Se at 2.63 to 2.74 Å, where As had 6 Se at 2.51 to 2.85 Å, and lies 0.4 Å off the site, and one Se atom has moved 1.0 Å off its site.", "In HSE06 some of the charge is in a band at a charge of 0, so that state is left out.", "The defect's own relaxation in HSE06 gained 0.05 eV at +1 and 0.02 eV at −1.", "The levels on the other site are only for information, and are from r²SCAN+rVV10's energies in the first supercell, counted from HSE06's valence-band top. On As1 it costs 0.52 eV more in mid-gap, and has (0/−1) shallow, under 0.01 eV from the valence-band top by a hydrogen-like model.", "These further numbers aren't settled. A state at a charge of 0 isn't counted, since some of the charge is in a band. If it is counted, then by HSE06's own states, at +1, 0 and −1, (0/−1) lies 0.17 eV above the valence-band top. The energy of so spread a hole depends on the cell. At its one k-point, the perfect crystal's highest filled level lies 0.13 eV below the valence-band top, and the hole gains up to 0.11 eV by exchange with itself.", "A charge of 0 came out stable in r²SCAN, and here its energy is only an estimate, so the level that skips it may be false.", "The level (+1/−1) lies so near the valence-band top that the charge +1 may not be stable.", "The remaining notes are on the crystal's structure and ground state.", "The crystal lies 14 meV per atom above another structure of this formula, a measured one (COD 9011471) in space group P2_1/c, whose strongest bonds, judged by their lengths, form layers.", "At its size, the gap in r²SCAN+rVV10 is typically 20 to 40% too narrow, by our tests, and can be under half the real one."]}, "run_times": {"this_property": ["Our DFT code, r²SCAN single point, 2 runs (10 atoms): 6 s (40 k-points) and 14 s (160 k-points) on 4 vCPUs (AMD EPYC).", "Our DFT code, r²SCAN single point with band energies, 2 runs (10 atoms, 108 k-points): 7 s (bands at 67 k-points) and 11 s (bands at 157 k-points) on 16 vCPUs (AMD EPYC).", "Our DFT code, r²SCAN single point with band energies, 5 runs (10 atoms): from 9 s (108 k-points, bands at 10 k-points) to 18 s (108 k-points, bands at 55 k-points) on 4 vCPUs (AMD EPYC), summing to 65 s.", "Our DFT code, HSE06 single point with band energies (10 atoms, 81 k-points, bands at 13 k-points): 4.7 min on 16 vCPUs (AMD EPYC).", "Our DFT code, r²SCAN DFPT Γ-point phonons, permittivity and Born charges with their ground state (10 atoms, 108 k-points, 450-point k-mesh for the density and further k-points of its own for the field's response): 3.0 min on 16 vCPUs (AMD EPYC).", "pydefect, finite-size charge corrections, 30 runs: 2 to 3 s each on 4 vCPUs, summing to 83 s.", "Its runs, timed or not, include those on the perfect crystal, and the semilocal search for the defect's structures."]}}